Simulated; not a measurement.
{"formula": "Sr2Pd4ZnAs3", "space_group": "P-4m2", "property": "plasma frequency and Fermi velocity", "method": {"name": "r²SCAN", "program": "The DFT code and BoltzTraP2 26.3.1", "known_error": "In our tests on 28 metals, its plasma frequencies missed the measured ones by 13% in the median and were mostly too high, most of all in the magnets Fe and FeSn, at 1.7 and 2.6 times the measured."}, "notes": ["BoltzTraP2 interpolated the bands from 660 irreducible k-points. The sums over the Fermi surface are at 300 K, without spin–orbit coupling. The plasma frequency is Drude's, unscreened. All electrons are taken to have one mean free path λ, which isn't calculated. Correlations that make electrons heavier are left out."], "values": {"plasma_frequency_eV": 4.01, "rms_fermi_velocity_1e5_m_per_s": 5.02, "resistivity_times_mean_free_path_1e-16_ohm_m2": 16.4, "lowest_plasma_frequency_eV": 3.05, "highest_plasma_frequency_eV": 4.41, "resistivity_times_mean_free_path_along_best_axis_1e-16_ohm_m2": 13.4, "resistivity_times_mean_free_path_along_worst_axis_1e-16_ohm_m2": 29.3}, "structure": {"cell": {"a": 4.392, "c": 10.203}, "sites": [["Sr", "2g", 0, 0.5, 0.2476], ["Pd", "1a", 0, 0, 0], ["Pd", "1b", 0.5, 0.5, 0], ["Pd", "2g", 0, 0.5, 0.6227], ["Zn", "1c", 0.5, 0.5, 0.5], ["As", "1d", 0, 0, 0.5], ["As", "2g", 0, 0.5, 0.8687]], "relaxed_in": "r²SCAN", "starting_structure": "a calculated one from the Alexandria database"}, "ground_state": {"method": "r²SCAN", "program": "dft", "energy_above_hull_meV_per_atom": 67, "magnetic_order": "none"}, "notes_on_the_results": {"notes": ["The plasma frequency is 4.41 eV in the ab plane and 3.05 along c, with a root mean square of 4.01. On their own k-mesh, these sums have 0.48 states per eV and atom at the Fermi level.", "The resistivity times λ is 13.4 × 10⁻¹⁶ Ω m² in the ab plane and 29.3 along c, with a harmonic mean of 16.4."]}, "run_times": {"this_property": ["r²SCAN single point with band energies (10 atoms, 256 k-points, bands at 50 k-points): 39 s on 4 vCPUs (AMD EPYC).", "r²SCAN single point with band energies, 6 runs (10 atoms, 256 k-points): from 21 s (bands at 115 k-points) to 30 s (bands at 320 k-points) on 16 vCPUs (AMD EPYC), summing to 2.7 min.", "BoltzTraP2, band interpolation and Boltzmann transport, 4 runs (10 atoms): from 4 s (6 bands, 50 irreducible k-points) to 8 s (7 bands, 660 irreducible k-points) on 4 vCPUs (AMD EPYC), summing to 25 s.", "Together these used 48 vCPU-minutes."]}}